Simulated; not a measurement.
{"formula": "Zr4Nb3", "space_group": "P2_1/m", "property": "optical response and colour of a metal", "method": {"name": "r²SCAN", "program": "dft", "known_error": "In our tests on 21 metals, its reflectance near 633 nm missed the measured one by 4 percentage points in the median, but by 19 to 28 in copper, TiN and AuAl₂, and in an earlier test by 38 in VN."}, "notes": ["The spectrum is that of independent particles, without local fields or spin–orbit coupling. The free electrons' damping isn't calculated, but taken as 0.1 eV. The transitions between bands are smeared by 0.1 eV, and their lifetimes, which would smooth peaks and dips, are left out.", "A reflectance is a flat surface's at normal incidence, and the colour is that of its mirror reflection in daylight. They and ε are means over polarisations. The film is free-standing and has that mean ε, and the sunlight is AM1.5G. The sphere is far smaller than the wavelength, and a value for a range is a mean over photon energy.", "The lowest plasmon is taken as the first energy at which ε₁ rises through zero with an ε₂ under 2, or under 5 if that zero is sharp. The strongest peak of energy loss can lie far higher. Over 8 eV ε₁ often grazes zero, so the plasmon can be many eV wide, and another zero could have counted. Its energy hasn't been tested against measurement."], "structure": {"cell": {"a": 7.544, "b": 4.812, "c": 8.6, "beta": 110.55}, "sites": [["Zr", "2e", 0.0801, 0.25, 0.0951], ["Zr", "2e", 0.3647, 0.25, 0.539], ["Zr", "2e", 0.8193, 0.25, 0.6882], ["Zr", "2e", 0.9156, 0.25, 0.3748], ["Nb", "2e", 0.2558, 0.25, 0.8428], ["Nb", "2e", 0.5008, 0.25, 0.2273], ["Nb", "2e", 0.6368, 0.25, 0.961]], "relaxed_in": "r²SCAN", "starting_structure": "a calculated one from the Open Quantum Materials Database"}, "values": {"unscreened_plasma_energy_of_free_electrons_eV": 3.22, "least_unscreened_plasma_energy_over_polarisations_eV": 3.0, "polarisation_of_plasmon_and_onset": "in the direction in which the crystal conducts best", "lowest_plasmon_eV": 17.78, "interband_onset_eV": null, "reflectance_percent": {"450 nm": 51, "550 nm": 52, "633 nm": 60, "650 nm": 62}, "permittivity_at_633_nm": {"ε1": -6.9, "ε2": 15}, "interband_ε2": {"0.5 eV": 165, "0.75 eV": 82, "1 eV": 48, "1.25 eV": 32, "1.5 eV": 22, "2 eV": 14, "3 eV": 16, "5 eV": 12}, "plasmonic_quality_−ε1/ε2_at_633_nm": 0.48, "colour_CIELAB": {"L*": 78, "a*": 4, "b*": 2, "C*": 5}, "sunlight_absorbed_by_an_opaque_piece_percent": 32, "daylight_through_a_10_nm_film_percent": 28, "width_of_hyperbolic_range_eV": 0.0, "absorption_of_a_small_sphere_in_water_um2_per_um3": {"400 to 700 nm": 16, "700 to 1350 nm": 3.6}, "mean_interband_ε2_from_800_to_2500_nm": 60}, "ground_state": {"method": "r²SCAN", "program": "dft", "energy_above_hull_meV_per_atom": 107, "magnetic_order": "none"}, "notes_on_the_results": {"notes": ["The free electrons' plasma energy is 3.22 eV (3.4 along b, 3.3 at 30° from c and 3.0 at 51° from a). The plasmon is given for light polarised in the direction in which the crystal conducts best. With the transitions between bands, the lowest plasmon lies at 17.78 eV, where that polarisation's ε₁ rises through zero and ε₂, with the free electrons' part, is 0.47.", "For light polarised in the direction in which the crystal conducts best, the ε₂ of the transitions between bands is already over 1 at 0.3 eV, the lowest energy that is looked at, so no onset is given. A clear window, in which it stays under 1 just above the plasmon, is looked for only where the plasmon lies under 5 eV.", "At 633 nm, depending on the polarisation, the reflectance runs from 59 to 61%, a contrast of 2 points.", "The absorption of a small sphere of it in water has no strong, clear peak between 0.5 and 5 eV, but rises to 40 μm² per μm³ by 5 eV. The sphere's plasmon needs ε₁ near −3.5 and a small ε₂.", "From 2.71 eV to 2.90 eV, ε₁ is negative for one polarisation and positive for another. But to count as hyperbolic it has to be larger in size than ε₂ in both, and no such range is 0.05 eV wide. Within that stretch it comes nearest at 2.88 eV, where ε is −1.1 + 16i along b and 0.02 + 16i at 41° from a."]}, "run_times": {"this_property": ["r²SCAN single point with independent-particle optics (14 atoms, 210 k-points, 105-point k-mesh for the optics, 244 bands, k·p interpolation between the k-points): 52 s on 16 vCPUs (AMD EPYC)."]}}